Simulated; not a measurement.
{"formula": "Sb4O6I", "space_group": "C2/m", "property": "band gap", "method": {"name": "HSE06, without phonons or spin–orbit coupling, but for the values that name the coupling", "program": "dft", "known_error": "In our tests HSE06 closed several narrow gaps, of up to 0.3 eV, and an optical one of 0.75 eV. A zero can also be false where the real crystal has a lower symmetry."}, "notes": ["The calculation keeps the crystal's symmetry, so it could miss a gap that needs orbitals or charges to order, or atoms to pair."], "caution": "The crystal's structure or ground state is in some doubt; see the notes after the results.", "values": {"band_gap_eV": 0.0, "band_gap_with_spin_orbit_eV": 0.0}, "structure": {"cell": {"a": 18.784, "b": 4.077, "c": 11.167, "beta": 109.09}, "sites": [["Sb", "4i", 0.0105, 0, 0.2333], ["Sb", "4i", 0.1892, 0, 0.8225], ["Sb", "4i", 0.2321, 0, 0.3409], ["Sb", "4i", 0.418, 0, 0.5164], ["O", "4i", 0.0737, 0, 0.4185], ["O", "4i", 0.083, 0, 0.7208], ["O", "4i", 0.2289, 0, 0.6773], ["O", "4i", 0.2974, 0, 0.2215], ["O", "4i", 0.3109, 0, 0.5091], ["O", "4i", 0.4681, 0, 0.7067], ["I", "4i", 0.3669, 0, 0.977]], "relaxed_in": "r²SCAN+rVV10", "starting_structure": "a calculated one from the Materials Project"}, "ground_state": {"method": "r²SCAN+rVV10", "program": "dft", "energy_above_hull_meV_per_atom": 97, "band_gap_eV": 0.0, "band_gap_with_spin_orbit_eV": 0.0, "magnetic_order": "none"}, "notes_on_the_results": {"notes": ["When HSE06 is made self-consistent with spin–orbit coupling, there is still no gap.", "The remaining notes are on the crystal's structure and ground state.", "The crystal's relaxation moved far from the starting structure.", "The ground state's Fermi level lies about 0.3 eV below a gap of about 2.9 eV, with 2 holes between them for every 22 atoms."]}, "run_times": {"this_property": ["HSE06 single point with band energies (22 atoms, 60 k-points, bands at 9 k-points): 47 s on 32 vCPUs (AMD EPYC).", "r²SCAN+SOC single point with band energies (22 atoms, 81 k-points, with a search for the band edges over many further k-points): 65 s on 16 vCPUs (AMD EPYC).", "HSE06+SOC single point with band energies (22 atoms, 60 k-points, bands at 5 k-points): 22 min on 8 vCPUs (AMD EPYC).", "r²SCAN single point (22 atoms, 24 k-points): 9 s on 4 vCPUs (Intel Xeon).", "r²SCAN single point (22 atoms, 240 k-points): 17 s on 16 vCPUs (AMD EPYC).", "r²SCAN single point with band energies (22 atoms, 120 k-points, bands at 168 k-points): 33 s on 16 vCPUs (AMD EPYC).", "Together these used 3.8 vCPU-hours."]}}